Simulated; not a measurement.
{"formula": "Y9In3N2", "space_group": "P-3m1", "property": "magnetic moments under pressure", "method": {"name": "r²SCAN, from cells of slightly less and more volume with the shape and atoms relaxed, at 0 K", "program": "dft", "known_error": "In our tests of r²SCAN on three strongly magnetic metals, the net moment's fall with pressure was within 12% of the measured one in two of them, but three times too small in YFe₂, and in 29 crystals whose d ln m/d ln V was 1 or more, another meta-GGA found no magnetic order in half, and typically differed by a factor of two in the rest."}, "caution": "Some of these results are doubtful; see the notes after them.", "structure": {"cell": {"a": 6.844, "c": 8.401}, "sites": [["Y", "3e", 0.5, 0, 0], ["Y", "6i", 0.1703, 0.8297, 0.3287], ["In", "1a", 0, 0, 0], ["In", "2d", "1/3", "2/3", 0.6653], ["N", "2d", "1/3", "2/3", 0.1629]], "relaxed_in": "r²SCAN", "starting_structure": "a calculated one from the Alexandria database"}, "values": {"log_moment_slope_with_log_volume": null, "hydrostatic_bulk_modulus_GPa": 71.6}, "ground_state": {"method": "r²SCAN", "program": "dft", "energy_above_hull_meV_per_atom": 41, "magnetic_order": "ferromagnetic", "kind_of_order_is_decided_in_this_method": false}, "notes_on_the_results": {"notes": ["With 2% less and more volume (steps of 0.02 in ln V), and the shape and atoms relaxed, in the same magnetic order, the pressure changes by +1.48 and −1.38 GPa, which is a bulk modulus of 71.6 GPa. Each 1% of volume changes a by 0.33% and c by 0.34%.", "The integral of the spin density's size, which is 0.16 μB per atom, changes by −10.91% when squeezed and by +6.23% when stretched. Those make no single slope, as where the spin state changes. The squeezed side alone gives a d ln m/d ln V of 5.46 and the stretched side 3.11, and neither counts as a result.", "The remaining notes are on the crystal's structure and ground state.", "The magnetic order is undecided, since a rougher run with opposed spins, which are slight within the atomic spheres, ended near or below parallel spins and wasn't followed up. DFT often gives a metal weak moments that the real one lacks, so this one's may not be real."]}, "run_times": {"this_property": ["r²SCAN relaxation in a fixed cell, 5 runs (14 atoms, 288 k-points, spin-polarised): from 37 s (2 steps) to 62 s (4 steps) on 16 vCPUs (AMD EPYC), summing to 4.0 min."]}}